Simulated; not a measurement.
{"formula": "MgSnI4", "space_group": "C2/m", "property": "one free layer's structure and bands, and the energy to peel it off the crystal", "method": {"name": "r²SCAN+rVV10, with HSE06 for the gap that is marked so", "program": "dft", "known_error": "In our tests its exfoliation energies lay within the wide scatter of measurements for three crystals and 35% under the one measurement for a fourth, the gaps of 11 monolayers were on average a fifth narrower than tunnelling spectra give on a substrate (which itself narrows them), and the ionisation energies of three dichalcogenides were within 0.15 eV of the usual values on a substrate, so that with the narrow gaps their affinities came out 0.4 to 0.6 eV too large, while wide-gap BN's ionisation energy was 1.5 eV too small. Those tests were all without HSE06."}, "notes": ["Here k is in the reciprocal vectors of the layer's cell.", "The layer's other figures leave out spin–orbit coupling.", "The shortest contact between the crystal's layers is I–I.", "The layer was relaxed with about 14 Å of vacuum between its images, keeping its symmetry, and wasn't tested for distortions or unstable vibrations. Its cell is converged to about 0.3% by its stress, with any steps made between relaxations in fixed cells.", "The space group and the ground state are the bulk crystal's, as are the sizes of the errors in the later notes, though their warnings about the method hold for the layer too.", "The remaining notes are on the crystal's structure and ground state.", "The gap of a halide in r²SCAN+rVV10 is typically 25 to 35% too narrow, by our tests.", "With spin–orbit coupling a gap in r²SCAN+rVV10 is usually too narrow, so it needn't be nearer the real one than the gap without."], "caution": "Some of these results are doubtful; see the notes after them.", "structure": {"free_layer": {"layer_group_in_its_standard_setting": "p2/m11", "cell": {"a": 4.284, "b": 7.65, "gamma": 90.0}, "columns": ["element", "x", "y", "height_Å"], "atoms": [["Mg", 0.0, 0.0, 0.0], ["Sn", 0.5, 0.5, 0.0], ["I", 0.0, 0.3058, -1.789], ["I", 0.5, 0.8499, -1.689], ["I", 0.5, 0.1501, 1.689], ["I", 0.0, 0.6942, 1.789]], "relaxed_in": "r²SCAN+rVV10"}, "bulk_crystal": {"cell": {"a": 15.682, "b": 4.291, "c": 7.641, "beta": 117.99}, "sites": [["Mg", "2a", 0, 0, 0], ["Sn", "2d", 0, 0.5, 0.5], ["I", "4i", 0.128, 0, 0.8176], ["I", "4i", 0.3773, 0, 0.7312]], "relaxed_in": "r²SCAN+rVV10", "starting_structure": "a calculated one, made by putting other elements into a structure from the Materials Project or the Crystallography Open Database and relaxing it with the learned potential PET-OMat"}}, "values": {"exfoliation_energy_meV_per_Å2": 11.5, "exfoliation_energy_meV_per_atom": 63, "layer_band_gap_eV": 2.53, "layer_gap_is_direct": false, "layer_least_direct_gap_eV": 2.8, "layer_valence_top_at": "a point near k = (0.06, 0.5)", "layer_conduction_bottom_at": "Γ", "layer_band_gap_hse06_eV": 2.88, "layer_band_gap_with_spin_orbit_eV": 2.4, "layer_ionisation_energy_eV": 5.76, "layer_electron_affinity_eV": 3.23, "layer_magnetic_order": "none", "layer_thickness_between_outermost_nuclei_Å": 3.58, "layer_strain_when_freed_percent": {"least": -0.2, "greatest": 0.1}, "layer_spacing_in_the_crystal_Å": 6.92, "shortest_contact_between_layers_Å": 4.12}, "ground_state": {"method": "r²SCAN+rVV10", "program": "dft", "energy_above_hull_meV_per_atom": 16, "magnetic_order": "none"}, "notes_on_the_results": {"notes": ["Where the edges lie is less sure than the gap, since other valleys may come close.", "In HSE06, by the DFT code, at the same positions and without spin–orbit coupling, the layer's gap is 2.88 eV, indirect by 0.27 eV. The crystal's gap in HSE06 is 2.64 eV.", "In the DFT code's r²SCAN+rVV10, the layer's gap is 2.40 eV with spin–orbit coupling and 2.53 eV without."]}, "run_times": {"this_property": ["r²SCAN+rVV10 single point, 10 runs (6 atoms): from 7 s (18 k-points, cell with vacuum) to 13 s (72 k-points) on 4 vCPUs, summing to 1.8 min.", "r²SCAN+rVV10 relaxation in a fixed cell, 4 runs (6 atoms, 18 k-points, cell with vacuum): from 8 s (2 steps) to 12 s (4 steps) on 4 vCPUs (AMD EPYC), summing to 42 s.", "r²SCAN+rVV10 single point with band energies, 4 runs (6 atoms, cell with vacuum): from 9 s (18 k-points, bands at 45 k-points) to 15 s (18 k-points, bands at 67 k-points) on 16 vCPUs, summing to 47 s.", "r²SCAN+rVV10 single point with band energies (6 atoms, 16 k-points, bands at 17 k-points, cell with vacuum): 17 s on 4 vCPUs (Intel Xeon).", "HSE06 single point with band energies (6 atoms, 18 k-points, bands at 8 k-points): 23 s on 32 vCPUs (AMD EPYC).", "HSE06 single point with band energies (6 atoms, 48 k-points, bands at 5 k-points): 20 s on 16 vCPUs (AMD EPYC).", "r²SCAN+rVV10+SOC single point with band energies, 2 runs (6 atoms, 15 k-points, cell with vacuum): 8 s (with a search for the band edges over many further k-points) and 12 s (bands at 13 k-points) on 16 vCPUs.", "Together these used 46 vCPU-minutes."]}}